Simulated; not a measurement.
{"formula": "YNi3", "space_group": "R-3m", "property": "electric field gradients and quadrupole couplings", "method": {"name": "r²SCAN", "program": "our DFT code", "known_error": "In our tests on 74 crystals, none a known magnet or with a U, 83 quadrupole couplings lay typically 10% from the measured ones, but small ones can be far off, and in four salts with nearly degenerate d orbitals Fe's Mössbauer splittings were mostly 1.6 to 3 times too large."}, "notes": ["The gradients are for atoms at rest. Vzz is the tensor's principal value of largest size. A coupling is the size of eQVzz/h, for the isotope's tabulated quadrupole moment Q (Stone, IAEA, INDC(NDS)-0833, 2021). A site's number counts its element's sites in the structure's order.", "The gradients are those of the magnetic state, whose order, uneven filling of the orbitals or slight distortion can give a site a gradient or an asymmetry that the structure's symmetry forbids. Where it makes a site's atoms differ, the largest is given. An NQR line leaves out the hyperfine field of that order, which would split it."], "caution": "Some of these results are doubtful; see the notes after them.", "values": {"sites": {"Y1": {"Vzz_1e21_V_per_m2": 7.69, "asymmetry": 0.0}, "Y2": {"Vzz_1e21_V_per_m2": 0.01}, "Ni1": {"Vzz_1e21_V_per_m2": -2.62, "asymmetry": 0.0, "Vzz_axis": "along c", "isotope": "61Ni", "quadrupole_coupling_size_MHz": 10.3, "highest_NQR_line_MHz": 5.14}, "Ni2": {"Vzz_1e21_V_per_m2": 1.08, "asymmetry": 0.0, "Vzz_axis": "along c", "isotope": "61Ni", "quadrupole_coupling_size_MHz": 4.22, "highest_NQR_line_MHz": 2.11}, "Ni3": {"Vzz_1e21_V_per_m2": -2.65, "asymmetry": 0.35, "Vzz_axis": "at 48° to its shortest bond (to Ni)", "isotope": "61Ni", "quadrupole_coupling_size_MHz": 10.4, "highest_NQR_line_MHz": 5.29}}}, "structure": {"cell": {"a": 4.931, "c": 24.136}, "sites": [["Y", "3a", 0, 0, 0], ["Y", "6c", 0, 0, 0.1387], ["Ni", "3b", 0, 0, 0.5], ["Ni", "6c", 0, 0, 0.3332], ["Ni", "18h", 0.1662, 0.8338, 0.2522]], "relaxed_in": "r²SCAN", "starting_structure": "a measured one from the Crystallography Open Database"}, "ground_state": {"method": "r²SCAN", "program": "our DFT code", "energy_above_hull_meV_per_atom": 0, "magnetic_order": "ferromagnetic"}, "notes_on_the_results": {"notes": ["By Löwdin's projections, Ni1's d orbitals hold 8.87 electrons, and dxy + dx²−y² − (dxz + dyz)/2 − dz² is +0.11, with z along the axis of Vzz; Ni2's d orbitals hold 8.87 electrons, and dxy + dx²−y² − (dxz + dyz)/2 − dz² is +0.20, with z along the axis of Vzz; Ni3's d orbitals hold 8.85 electrons, and dxy + dx²−y² − (dxz + dyz)/2 − dz² is +0.08, with z along the axis of Vzz. These counts move charge from anions to cations, so they compare only between sites with like neighbours, and to about 0.03 electron. A positive imbalance makes Vzz more positive, but uneven p orbitals, which aren't counted, often outweigh it.", "The gradient at Ni1, Ni2 and Ni3 is less sure than the known error says. In our repeats of gradients over 0.3 × 10²¹ V/m² that passed our other checks, our DFT code's and VASP's sizes differed by over a quarter at 17 of 48 sites of Ni and 12 of 44 of Ir, against 4% of all others.", "At Y1 and Y2, a coarser mesh of k-points may change the gradient by up to a quarter, or by 0.04 × 10²¹ V/m² where it is small.", "At Y2 the asymmetry comes out as 0.00. Only Vzz is given as a value, and it shows only that the gradient is near zero, since in a metal so small a one may be mostly the k-mesh's noise.", "The remaining notes are on the crystal's structure and ground state.", "DFT often gives a metal weak moments that the real one lacks, so this one's may not be real."]}, "run_times": {"this_property": ["Our DFT code, r²SCAN single point with electric field gradients, 2 runs (12 atoms, spin-polarised): 23 s (500 k-points) and 50 s (1,323 k-points) on 16 vCPUs (AMD EPYC).", "Our DFT code, r²SCAN single point (12 atoms, 512 k-points, spin-polarised): 35 s on 16 vCPUs (AMD EPYC).", "Together these used 29 vCPU-minutes."]}}